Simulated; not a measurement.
{"formula": "InTaO4", "space_group": "Pnc2", "property": "lattice thermal conductivity", "of": {"temperature_K": 600}, "method": {"name": "the phonons' Boltzmann equation with three-phonon, four-phonon and isotope scattering, and wave-like tunnelling between branches, on forces from r²SCAN", "program": "The DFT code, phono3py 4.13 and FourPhonon 1.3, with our own scripts for the force constants", "known_error": "In our test of r²SCAN near 300 K on 44 crystals that are bonded in three dimensions, it lay typically 13% above single crystals' measured values and 50% above polycrystals', and one in ten was off by a factor of 2."}, "notes": ["The crystal is taken as perfectly ordered, and any mixing of its elements on one kind of site, as in a solid solution, would usually lower the conductivity, and greatly if their masses differ widely.", "The conductivity is a mean over directions, for the perfect lattice as it is at 0 K, whether or not that survives to this temperature.", "The force constants were fitted to the forces in 118 randomly displaced supercells, with Born charges found by perturbation theory with r²SCAN.", "The strongest bonds set the cubic forces' share, which says little of a loosely held atom.", "The carriers' medians are weighted by the heat that each mode carries, and that of the free path needn't be the product of the other two. These medians follow whichever modes still carry the heat, so more scattering can raise them.", "Branches are counted from the lowest at each wavevector.", "The phonons' mesh has 729 wavevectors, and a listed mode's share of the heat is that of all its equivalent wavevectors together. The modes nearest Γ also stand for the longer waves that the mesh misses, so their shares, and those of the lowest frequencies, depend on the mesh.", "Tunnelling between branches is in the conductivity, and is left out of the shares of the heat and of the medians.", "Wavevectors q are in the reciprocal axes of the conventional cell.", "The values leave out spin–orbit coupling.", "The remaining notes are on the crystal's structure and ground state.", "In a wide-gap oxide of Ti, V, Nb, Ta, Mo or W, the gap in r²SCAN is typically 0 to 15% below the measured edge of absorption, by our tests."], "caution": "The crystal's structure or ground state is in some doubt; see the notes after the results.", "structure": {"cell": {"a": 5.237, "b": 4.804, "c": 5.774}, "sites": [["In", "2a", 0, 0, 0], ["Ta", "2b", 0.5, 0, 0.3624], ["O", "4c", 0.1922, 0.2095, 0.2879], ["O", "4c", 0.3483, 0.7409, 0.5689]], "relaxed_in": "r²SCAN", "starting_structure": "a calculated one from the Alexandria database"}, "values": {"conductivity_W_per_m_K": 5.2, "conductivity_by_axis_W_per_m_K": {"a": 5.8, "b": 5.4, "c": 4.4}, "isotopically_pure_conductivity_W_per_m_K": 5.2, "conductivity_in_100_nm_grains_W_per_m_K": 3.8, "conductivity_by_axis_within_one_100_nm_grain_W_per_m_K": {"a": 4.4, "b": 3.9, "c": 3.3}, "frequency_below_which_heat_is_carried_in_100_nm_grains_cm-1": {"50%": 79, "90%": 257}, "percent_of_heat_by_the_lowest_three_branches_in_100_nm_grains": 66, "lattice_thermal_diffusivity_mm2_per_s": 1.6, "isochoric_heat_capacity_MJ_per_m3_K": 3.16, "heat_carriers": {"median_free_path_nm": 23, "median_speed_km_per_s": 2.7, "median_lifetime_ps": 7.2, "percent_of_heat_capacity_that_carries_half_the_heat": 0.86}, "frequency_below_which_heat_is_carried_cm-1": {"50%": 64, "90%": 191}, "percent_of_heat_by_frequency_cm-1": {"0 to 50": 39, "50 to 100": 34, "100 to 150": 13, "150 to 200": 5, "200 to 250": 2, "250 to 300": 2, "300 to 350": 1, "over 350": 4}, "percent_of_heat_by_branch": {"1": 28, "2": 24, "3": 23, "4": 2, "5": 3, "6": 3, "7 to 36": 16}, "modes_that_carry_the_most_heat": [{"branch": 3, "at": "q = (0, 1/9, 0)", "equivalent_wavevectors": 2, "frequency_cm-1": 44, "speed_km_per_s": 5.6, "lifetime_ps": 31, "percent_of_heat": 3.3}, {"branch": 3, "at": "q = (1/9, 0, 0)", "equivalent_wavevectors": 2, "frequency_cm-1": 42, "speed_km_per_s": 5.7, "lifetime_ps": 27, "percent_of_heat": 2.6}, {"branch": 3, "at": "q = (0, 0, 1/9)", "equivalent_wavevectors": 2, "frequency_cm-1": 36, "speed_km_per_s": 5.6, "lifetime_ps": 30, "percent_of_heat": 2.5}, {"branch": 2, "at": "q = (1/9, 0, 0)", "equivalent_wavevectors": 2, "frequency_cm-1": 24, "speed_km_per_s": 3.4, "lifetime_ps": 68, "percent_of_heat": 2.4}, {"branch": 3, "at": "q = (1/9, 1/9, 0)", "equivalent_wavevectors": 4, "frequency_cm-1": 64, "speed_km_per_s": 5.7, "lifetime_ps": 12, "percent_of_heat": 2.1}, {"branch": 1, "at": "q = (0, 1/9, 1/9)", "equivalent_wavevectors": 4, "frequency_cm-1": 26, "speed_km_per_s": 2.5, "lifetime_ps": 57, "percent_of_heat": 2.0}, {"branch": 1, "at": "q = (1/9, 0, 1/9)", "equivalent_wavevectors": 4, "frequency_cm-1": 30, "speed_km_per_s": 3.0, "lifetime_ps": 42, "percent_of_heat": 2.0}, {"branch": 2, "at": "q = (0, 1/9, 0)", "equivalent_wavevectors": 2, "frequency_cm-1": 27, "speed_km_per_s": 3.4, "lifetime_ps": 49, "percent_of_heat": 2.0}], "heat_capacity_weighted_anharmonic_linewidth_percent_of_frequency": 3.5, "cubic_forces_at_classical_thermal_displacements_percent_of_harmonic": 20, "four_phonon_percent_of_heat_carrying_phonons_scattering": 7, "tunnelling_percent_of_conductivity": 10}, "ground_state": {"method": "r²SCAN", "program": "dft", "energy_above_hull_meV_per_atom": 30, "magnetic_order": "none"}, "notes_on_the_results": {"notes": ["The conductivity would be 7% higher without four-phonon scattering, and unchanged in the relaxation-time approximation.", "Our own correction for the longest sound waves, which phono3py's mesh samples poorly, gives 13% of the conductivity.", "The grains' walls are taken to scatter every phonon. The conductivity in grains includes 0.55 W/(m K) of tunnelling, which was calculated again with the walls' scattering added to the modes' widths. The values by axis within one grain include tunnelling.", "Tunnelling isn't calculated again for the mean values without four-phonon scattering and with one isotope of each element, but is held at 0.54 W/(m K).", "By the fitted force constants, the lowest optical mode at Γ is 118 cm⁻¹, moving the atoms mostly along c, with 54% of its kinetic energy on In and 38% on Ta; and the lowest mode of the waves that double the cell, at q = (0, 1/2, 1/2), is 70 cm⁻¹, with 52% of its kinetic energy on Ta and 40% on In. A mode can be low because its atoms are heavy, so these shares needn't show which atom is held most loosely.", "A separate calculation of its harmonic spectrum, by frozen waves, found no imaginary mode at its own wavevectors.", "The remaining notes are on the crystal's structure and ground state.", "The crystal lies 30 meV per atom above another structure of this formula, a measured one (COD 4329321) in space group P2/c."]}, "run_times": {"this_property": ["Drawing of randomly displaced supercells: 2 s on 4 vCPUs (AMD EPYC).", "r²SCAN single point, 36 runs: from 7 s (48 atoms, 12 k-points) to 12 s (60 atoms, 12 k-points) on 16 vCPUs (AMD EPYC), summing to 5.7 min.", "r²SCAN single point, 86 runs: from 11 s (48 atoms, 4 k-points) to 30 s (60 atoms, 6 k-points) on 4 vCPUs (AMD EPYC), summing to 28 min.", "r²SCAN DFPT permittivity and Born charges with their ground state (12 atoms, 72 k-points, further k-points of its own for the field's response): 11 s on 16 vCPUs (AMD EPYC).", "phono3py and FourPhonon, phonon Boltzmann transport with three-phonon scattering and randomly sampled four-phonon processes, after a fit of force constants to given forces (12 atoms, 729 three-phonon q-points): 3.9 min on 16 vCPUs (AMD EPYC).", "Together these used 4.5 vCPU-hours."]}}